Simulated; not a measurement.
{"formula": "PdIrVS4", "space_group": "Imma", "property": "magnetic ground state among collinear orders", "method": {"name": "r²SCAN", "program": "dft", "known_error": "On metals of V to Ni other than oxides and halides in our tests, it told rightly whether a magnet has a net moment or is an antiferromagnet in 82 of 96, made strong magnets' net moments 14% too large on average, and gave moments to 13 of 22 that have no magnetic order. Its competing phases and elements may have used any of our builds. Put on one zero, their energies agreed within 0.13 meV per atom in nine of ten, but about one magnetic run in fifty ended in another state."}, "notes": ["The moments are spins alone, and a site's is that within a sphere whose radius is about 0.4 of its atom's shortest bond.", "A label such as S1 counts that element's sites, in the structure's order.", "The values with spin–orbit coupling rest on a further run, with no atom moved and the spins started along c. All the others leave it out.", "The polarisation is averaged over about 0.1 eV.", "Moments that are too large can reverse the polarisation's sign, as they do in iron.", "In our tests r²SCAN made most magnetic metals' net moments too large, a few by over half. A weak moment can be several times too large, and even a large one may not be real.", "Without a U, r²SCAN can turn an insulating sulfide or selenide with moments into a metal, as r²SCAN did GaV₄S₈ in our tests, though most such metals had no gap in HSE06 either."], "caution": "Some of these results are doubtful; see the notes after them.", "values": {"magnetic_order": "ferromagnetic", "kind_of_order_is_decided_in_this_method": false, "net_moment_μB_per_formula_unit": 1.7, "magnetisation_T": 0.16, "site_moments_μB": {"Pd": -0.1, "Ir": 0.12, "V": 1.58, "S1": -0.06}, "spin_polarisation_at_fermi_level_percent": 22, "with_spin_orbit": {"sizes_of_spin_moments_μB": {"V": 1.58}, "net_spin_moment_μB_per_formula_unit": 1.67}, "without_it_on_the_same_k_points": {"sizes_of_spin_moments_μB": {"V": 1.58}, "net_spin_moment_μB_per_formula_unit": 1.7}, "list_of_orders": [{"order": "parallel spins", "energy_meV_per_magnetic_atom": 0}, {"order": "spins opposed in all of the V–V pairs at 3.52 Å, all at 6.00 Å and none at 7.38 Å", "energy_meV_per_magnetic_atom": 5.9}, {"order": "spins opposed in none of the V–V pairs at 3.52 Å, 1/4 at 6.00 Å and half at 7.38 Å", "energy_meV_per_magnetic_atom": 9.7}, {"order": "spins opposed in half of the V–V pairs at 3.52 Å, half at 6.00 Å and none at 7.38 Å", "energy_meV_per_magnetic_atom": 16.8}]}, "structure": {"cell": {"a": 7.04, "b": 7.375, "c": 9.456}, "sites": [["Pd", "4e", 0, 0.25, 0.6265], ["Ir", "4a", 0, 0, 0], ["V", "4c", 0.25, 0.25, 0.25], ["S", "8h", 0, 0.0274, 0.2508], ["S", "8i", 0.2139, 0.25, -0.005]], "relaxed_in": "r²SCAN", "starting_structure": "a calculated one from the Alexandria database"}, "ground_state": {"method": "r²SCAN", "program": "dft", "energy_above_hull_meV_per_atom": 95}, "notes_on_the_results": {"notes": ["By their coarse meshes of k-points, the list's energies can be several meV off.", "The magnetic order is undecided, since the lowest states are too close to rank with confidence. One of them has opposed spins and no net moment, and the values are for another.", "This is the lowest state found from 12 collinear starts. The list's distances and energies, per V, are from rougher runs with fewer k-points, on the structure relaxed from parallel spins. With the two compared states relaxed and with the full k-points, the best other state lies 2.6 meV per V higher. The list leaves out further states, from +18.3 up."]}}